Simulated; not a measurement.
{"formula": "Sc3Au5", "space_group": "P-62m", "property": "Mössbauer parameters", "of": {"nucleus": "197Au"}, "method": {"name": "r²SCAN", "program": "dft", "known_error": "Those of linear gold(I) were 11 to 38% too small, and those of square-planar gold(III) up to 1.9 mm/s off, most of all where the measured one is near zero."}, "notes": ["Spin–orbit coupling is left out, which can move the gradients at and beside Au. In our tests it moved some heavy elements' by next to nothing, and Bi's in Bi₂Se₃ by over half.", "The line was fitted to shifts from −1.47 to +2.45 mm/s, so one outside that range may be further off."], "values": {"sites": {"Au1": {"isomer_shift_mm_per_s": null, "quadrupole_splitting_mm_per_s": 2.41, "Vzz_1e21_V_per_m2": 22.7, "asymmetry": 0, "Vzz_axis": "along c"}, "Au2": {"isomer_shift_mm_per_s": null, "quadrupole_splitting_mm_per_s": 3.77, "Vzz_1e21_V_per_m2": 35.6, "asymmetry": 0.0, "Vzz_axis": "along c"}}}, "structure": {"cell": {"a": 7.219, "c": 3.403}, "sites": [["Sc", "3f", 0.3906, 0, 0], ["Au", "2d", "1/3", "2/3", 0.5], ["Au", "3g", 0.7704, 0, 0.5]], "relaxed_in": "r²SCAN", "starting_structure": "a calculated one from the Alexandria database"}, "ground_state": {"method": "r²SCAN", "program": "dft", "energy_above_hull_meV_per_atom": 88, "magnetic_order": "none"}, "notes_on_the_results": {"notes": ["The parameters are for atoms at rest. Velocities are for the γ ray of 77.3 keV. The splitting has the sign of eQVzz, for the ground level's tabulated quadrupole moment Q of +547 mb (Stone, IAEA, INDC(NDS)-0833, 2021). A site's number counts its element's sites in the structure's order.", "At Au1 the isomer shift comes out as +6.22 mm/s.", "At Au2 the isomer shift comes out as +3.61 mm/s.", "By Löwdin's projections in the DFT code, Au1's d orbitals hold 9.57 electrons, and dxy + dx²−y² − (dxz + dyz)/2 − dz² is −0.01, with z along the axis of Vzz; Au2's d orbitals hold 9.67 electrons, and dxy + dx²−y² − (dxz + dyz)/2 − dz² is −0.04, with z along the axis of Vzz. These counts move charge from anions to cations, so they compare only between sites with like neighbours, and to about 0.03 electron. A positive imbalance makes Vzz more positive, but uneven p orbitals, which aren't counted, often outweigh it.", "The isomer shift is against a source in Pt, from the density at the nucleus by a straight line that is fitted to the measured shifts of 12 sites. It misses those by nearly a fifth of their range, so the shift isn't given as a value."]}, "run_times": {"this_property": ["r²SCAN single point with electric field gradients (8 atoms, 3,456 k-points): 2.1 min on 4 vCPUs (Intel Xeon).", "r²SCAN single point with electric field gradients on a coarser k-mesh as a check (8 atoms, 1,539 k-points): 2.2 min on 4 vCPUs (Intel Xeon).", "r²SCAN single point (8 atoms, 735 k-points): 45 s on 4 vCPUs (Intel Xeon).", "Together these used 20 vCPU-minutes."]}}